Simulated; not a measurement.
{"formula": "Lu3AlO6", "space_group": "R-3", "property": "relaxed structure and formation energy", "method": {"name": "r²SCAN", "program": "dft", "known_error": "On oxides and halides in our tests, it missed measured formation enthalpies by 0.07 eV per atom and volumes by 1% on average. Its competing phases and elements may have used one too. Put on one zero, their energies agreed within 0.13 meV per atom in nine of ten, but about one magnetic run in fifty ended in another state."}, "notes": ["A learned potential took the relaxation's first steps, and DFT finished it. No distortion of lower symmetry was looked for, except any that an order of spins or orbitals brings, so the crystal may be unstable against one.", "The hull is built from a list of measured and predicted phases of these elements, in the same method. Most of those were relaxed by a learned potential and then loosely by DFT, which in a few left the potential's cell as it was.", "A label such as Al1 counts that element's sites, in the structure's order.", "The formation energy is relative to hcp Lu (ferromagnetic in r²SCAN, unlike the real metal; the moments lower that metal by about 25 meV per Lu atom), fcc Al and O₂ molecules.", "The relaxed crystal is itself among the listed phases, one from the Materials Project.", "The gap in r²SCAN is typically 20 to 30% too narrow, by our tests."], "structure": {"cell": {"a": 9.06, "c": 10.428}, "sites": [["Lu", "18f", 0.0418, 0.2679, 0.2034], ["Al", "3a", 0, 0, 0], ["Al", "3b", 0, 0, 0.5], ["O", "18f", 0.0274, 0.1818, 0.8888], ["O", "18f", 0.0272, 0.1975, 0.4028]], "relaxed_in": "r²SCAN", "before_relaxation": {"source": "a calculated one from the Materials Project", "space_group": "R-3", "cell": {"a": 9.063, "c": 10.52}, "sites": [["Lu", "18f", 0.0416, 0.2673, 0.2048], ["Al", "3a", 0, 0, 0], ["Al", "3b", 0, 0, 0.5], ["O", "18f", 0.0275, 0.1822, 0.8872], ["O", "18f", 0.0266, 0.1995, 0.4032]]}}, "values": {"formation_energy_eV_per_atom": -3.706, "energy_above_hull_meV_per_atom": 33, "cohesive_energy_eV_per_atom": 7.07, "band_gap_eV": 4.96, "gap_is_direct": false, "least_direct_gap_eV": 5.1, "density_g_per_cm3": 8.71, "volume_Å3_per_atom": 12.36, "magnetic_order": "none", "dimensions_of_bonding": 3, "is_polar": false, "nearest_neighbours_Å": {"Al–O": 1.93, "Lu–O": 2.16}, "neighbours": {"Lu": "6 O at 2.16 to 2.28 Å", "Al1": "6 O at 1.93 Å [AlO₆ octahedron]", "Al2": "6 O at 1.96 Å [AlO₆ octahedron, angles 84 to 96°]", "O1": "1 Al at 1.93 Å and 3 Lu (1 at 2.20, 1 at 2.21 and 1 at 2.23 Å)", "O2": "1 Al at 1.96 Å and 3 Lu (1 at 2.16, 1 at 2.26 and 1 at 2.28 Å)"}, "shortest_distances_of_other_pairs_Å": {"Lu–Al": 3.1, "Lu–Lu": 3.33}, "lowest_mixture_of_other_formulas": [{"formula": "Lu2O3", "space_group": "Ia-3", "share_of_atoms": 0.6, "formation_energy_eV_per_atom": -3.86, "structure_is_from": "the Materials Project"}, {"formula": "Lu3Al5O12", "space_group": "Ia-3d", "share_of_atoms": 0.4, "formation_energy_eV_per_atom": -3.556, "structure_is_from": "the Materials Project"}], "energy_above_that_mixture_meV_per_atom": 33}, "notes_on_the_results": {"notes": ["Through its 6 O, Lu shares edges with 4 Lu and 2 Al, and corners with 4 Lu (Lu–O–Lu 116 to 124°) and 2 Al. Through its 6 O, each Al shares edges with 6 Lu, and corners with 6 Lu.", "Another structure of this formula, one from the Materials Project in space group Cmc2_1, lies 3 meV per atom below the crystal, which counts as a tie, and has nearly the same volume.", "No moments survive from a start with parallel spins.", "The band gap is indirect, from the zone-boundary point k = (0.5, 0.5, 0) to Γ. The least direct gap lies at Γ. Here k is in the reciprocal axes of the conventional cell."]}, "run_times": {"relaxation_and_ground_state": ["r²SCAN single point, 2 runs (20 atoms): 21 s (54 k-points, spin-polarised) and 37 s (160 k-points) on 4 vCPUs (Intel Xeon).", "r²SCAN relaxation (20 atoms, 54 k-points, 5 steps): 17 s on 4 vCPUs (Intel Xeon 6975P-C).", "r²SCAN single point with band energies, 3 runs (20 atoms, 54 k-points): from 15 s (bands at 25 k-points) to 26 s (bands at 62 k-points) on 4 vCPUs (Intel Xeon), summing to 56 s.", "Together these used 8.7 vCPU-minutes."]}}